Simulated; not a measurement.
{"formula": "Ti10In3Sb3", "space_group": "P-62m", "property": "Mössbauer parameters", "of": {"nucleus": "121Sb"}, "method": {"name": "r²SCAN", "program": "dft", "known_error": "In our tests its isomer shifts missed 16 measured ones by 0.5 mm/s on average, and its quadrupole couplings missed 83 measured ones of various elements, three of them Sb's, by 10% in the median."}, "notes": ["The parameters are for atoms at rest. Velocities are for the γ ray of 37.13 keV. The coupling is eQVzz, for the ground level's tabulated quadrupole moment Q of −543 mb (Stone, IAEA, INDC(NDS)-0833, 2021).", "The isomer shift is against InSb, from the density at the nucleus by a straight line that is fitted to the measured shifts of 16 sites. In our tests that line put InSb itself at +0.47 mm/s, and not at zero. How well it ranks similar crystals hasn't been tested.", "Spin–orbit coupling is left out, which can move the gradients at and beside In and Sb. In our tests it moved some heavy elements' by next to nothing, and Bi's in Bi₂Se₃ by over half.", "Where the asymmetry is near 1, the signs and Vzz's axis say little."], "structure": {"cell": {"a": 8.031, "c": 5.412}, "sites": [["Ti", "3f", 0.2453, 0, 0], ["Ti", "3g", 0.7591, 0, 0.5], ["Ti", "4h", "1/3", "2/3", 0.2505], ["In", "3f", 0.6095, 0, 0], ["Sb", "3g", 0.3924, 0, 0.5]], "relaxed_in": "r²SCAN", "starting_structure": "a guess, made by putting other elements into a structure that a learned potential had relaxed, and scaling its cell"}, "values": {"sites": {"Sb": {"isomer_shift_mm_per_s": 2.15, "quadrupole_coupling_mm_per_s": 4.75, "Vzz_1e21_V_per_m2": -10.8, "asymmetry": 0.86, "Vzz_axis": "at right angles to c"}}}, "ground_state": {"method": "r²SCAN", "program": "dft", "energy_above_hull_meV_per_atom": 53, "magnetic_order": "none"}, "notes_on_the_results": {"notes": ["By Löwdin's projections, Sb's valence shell holds 1.49 s and 3.78 p electrons, of which the p orbital along the axis of Vzz holds 1.31 electrons, and the two across it 1.24 each on average. These counts move charge from anions to cations, so they compare only between sites with like neighbours, and to about 0.03 electron. In our tests an imbalance of under 0.2 electron followed the gradient poorly. In a few test crystals an s electron was worth about −19 mm/s of shift, and a p electron +1."]}, "run_times": {"this_property": ["r²SCAN single point with electric field gradients (16 atoms, 768 k-points): 20 s on 16 vCPUs (AMD EPYC).", "r²SCAN single point with electric field gradients (16 atoms, 324 k-points): 81 s on 4 vCPUs (Intel Xeon).", "r²SCAN single point (16 atoms, 324 k-points): 2.1 min on 4 vCPUs (Intel Xeon).", "Together these used 19 vCPU-minutes."]}}